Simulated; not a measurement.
{"formula": "Y6Si2AsS3", "space_group": "C2/m", "property": "optical response and colour of a metal", "method": {"name": "r²SCAN", "program": "dft", "known_error": "In our tests on 21 metals, its reflectance near 633 nm missed the measured one by 4 percentage points in the median, but by 19 to 28 in copper, TiN and AuAl₂, and in an earlier test by 38 in VN."}, "notes": ["The spectrum is that of independent particles, without local fields or spin–orbit coupling. The free electrons' damping isn't calculated, but taken as 0.1 eV. The transitions between bands are smeared by 0.1 eV, and their lifetimes, which would smooth peaks and dips, are left out.", "A reflectance is a flat surface's at normal incidence, and the colour is that of its mirror reflection in daylight. They and ε are means over polarisations. The film is free-standing and has that mean ε, and the sunlight is AM1.5G. The sphere is far smaller than the wavelength, and a value for a range is a mean over photon energy.", "The lowest plasmon is taken as the first energy at which ε₁ rises through zero with an ε₂ under 2, or under 5 if that zero is sharp. The strongest peak of energy loss can lie far higher. Over 8 eV ε₁ often grazes zero, so the plasmon can be many eV wide, and another zero could have counted. Its energy hasn't been tested against measurement."], "values": {"unscreened_plasma_energy_of_free_electrons_eV": 3.32, "least_unscreened_plasma_energy_over_polarisations_eV": 3.21, "polarisation_of_plasmon_and_onset": "none, as they are those of the mean ε", "lowest_plasmon_eV": 16.52, "interband_onset_eV": null, "reflectance_percent": {"450 nm": 31, "550 nm": 33, "633 nm": 35, "650 nm": 35}, "permittivity_at_633_nm": {"ε1": 4.9, "ε2": 9.1}, "interband_ε2": {"0.5 eV": 1.4, "0.75 eV": 3.2, "1 eV": 6.6, "1.25 eV": 8.9, "1.5 eV": 10, "2 eV": 8.8, "3 eV": 7.8, "5 eV": 6.8}, "colour_CIELAB": {"L*": 64, "a*": 2, "b*": 2, "C*": 3}, "sunlight_absorbed_by_an_opaque_piece_percent": 63, "daylight_through_a_10_nm_film_percent": 45, "width_of_hyperbolic_range_eV": 0.0, "absorption_of_a_small_sphere_in_water_um2_per_um3": {"400 to 700 nm": 16, "700 to 1350 nm": 7.2}, "mean_interband_ε2_from_800_to_2500_nm": 6.3}, "structure": {"cell": {"a": 17.61, "b": 4.037, "c": 8.076, "beta": 103.03}, "sites": [["Y", "4i", 0.167, 0, 0.0885], ["Y", "4i", 0.1678, 0, 0.5814], ["Y", "4i", 0.497, 0, 0.7491], ["Si", "4i", 0.3335, 0, 0.6669], ["As", "2a", 0, 0, 0], ["S", "2c", 0, 0, 0.5], ["S", "4i", 0.3349, 0, 0.1656]], "relaxed_in": "r²SCAN", "starting_structure": "a calculated one from the Alexandria database"}, "ground_state": {"method": "r²SCAN", "program": "dft", "energy_above_hull_meV_per_atom": 24, "magnetic_order": "none"}, "notes_on_the_results": {"notes": ["The free electrons' plasma energy is 3.32 eV (3.4 along b, 3.3 at 46° from c and 3.2 at 33° from a). The mean ε₁ first rises through zero at 0.82 eV, but with an ε₂ of 5.9 that is too damped to count as a plasmon. The lowest zero that is sharp, or has little loss, is the plasmon at 16.52 eV.", "Up to 8 eV, the mean ε₂ of the transitions between bands has a local peak of 10 at 1.5 eV. It is already over 1 at 0.3 eV, the lowest energy that is looked at, so no onset is given. A clear window, in which it stays under 1 just above the plasmon, is looked for only where the plasmon lies under 5 eV.", "At 633 nm, depending on the polarisation, the reflectance runs from 33 to 36%, a contrast of 3 points.", "Between 0.5 and 5 eV, a small sphere of it in water absorbs with its most prominent peak at 0.78 eV, where its cross-section for each volume is 15 μm² per μm³ and ε is −3.6 + 3.3i for the polarisation that absorbs most. By 5 eV that cross-section has risen further, to 43. The sphere's plasmon needs ε₁ near −3.5 and a small ε₂.", "From 6.49 eV to 7.41 eV, ε₁ is negative for one polarisation and positive for another, and that is the widest of several such stretches. But to count as hyperbolic it has to be larger in size than ε₂ in both, and no such range is 0.05 eV wide. Within that stretch it comes nearest at 7.15 eV, where ε is −0.94 + 6.4i along b and 1.0 + 6.9i at 38° from a."]}, "run_times": {"this_property": ["r²SCAN single point with independent-particle optics (12 atoms, 240 k-points, 120-point k-mesh for the optics, 164 bands, k·p interpolation between the k-points): 45 s on 16 vCPUs (AMD EPYC)."]}}